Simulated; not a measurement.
{"formula": "MgRhCuAg", "space_group": "F-43m", "property": "optical response and colour of a metal", "method": {"name": "r²SCAN", "program": "dft", "known_error": "In our tests on 21 metals, its reflectance near 633 nm missed the measured one by 4 percentage points in the median, but by 19 to 28 in copper, TiN and AuAl₂, and in an earlier test by 38 in VN."}, "notes": ["The spectrum is that of independent particles, without local fields or spin–orbit coupling. The free electrons' damping isn't calculated, but taken as 0.1 eV. The transitions between bands are smeared by 0.1 eV, and their lifetimes, which would smooth peaks and dips, are left out.", "A reflectance is a flat surface's at normal incidence, and the colour is that of its mirror reflection in daylight. They and ε are means over polarisations. The film is free-standing and has that mean ε, and the sunlight is AM1.5G. The sphere is far smaller than the wavelength, and a value for a range is a mean over photon energy.", "r²SCAN puts the filled d bands of Cu and Ag too high, so any transitions from them begin too low, in a true metal by some tenths of an eV.", "The lowest plasmon is taken as the first energy at which ε₁ rises through zero with an ε₂ under 2, or under 5 if that zero is sharp."], "structure": {"cell": {"a": 6.146}, "sites": [["Mg", "4a", 0, 0, 0], ["Rh", "4c", 0.25, 0.25, 0.25], ["Cu", "4b", 0.5, 0.5, 0.5], ["Ag", "4d", 0.75, 0.75, 0.75]], "relaxed_in": "r²SCAN", "starting_structure": "a calculated one from the Alexandria database"}, "values": {"unscreened_plasma_energy_of_free_electrons_eV": 5.23, "lowest_plasmon_eV": null, "interband_onset_eV": null, "reflectance_percent": {"450 nm": 51, "550 nm": 53, "633 nm": 61, "650 nm": 62}, "permittivity_at_633_nm": {"ε1": -7.5, "ε2": 16}, "interband_ε2": {"0.5 eV": 34, "0.75 eV": 31, "1 eV": 30, "1.25 eV": 26, "1.5 eV": 25, "2 eV": 15, "3 eV": 11, "5 eV": 4.2}, "plasmonic_quality_−ε1/ε2_at_633_nm": 0.48, "colour_CIELAB": {"L*": 78, "a*": 6, "b*": 4, "C*": 7}, "sunlight_absorbed_by_an_opaque_piece_percent": 38, "daylight_through_a_10_nm_film_percent": 32, "absorption_of_a_small_sphere_in_water_um2_per_um3": {"400 to 700 nm": 20, "700 to 1350 nm": 5.4}, "mean_interband_ε2_from_800_to_2500_nm": 29}, "ground_state": {"method": "r²SCAN", "program": "dft", "energy_above_hull_meV_per_atom": 92, "magnetic_order": "none"}, "notes_on_the_results": {"notes": ["The mean ε₁ first rises through zero at 6.23 eV, but with an ε₂ of 3.2 that is too damped to count as a plasmon. With such a loss a zero counts only if its width is under a fifth of its energy, and this one's width is more than that energy. The mean ε has no plasmon up to 24 eV.", "The mean ε₂ of the transitions between bands is already over 1 at 0.3 eV, the lowest energy that is looked at, so no onset is given.", "The absorption of a small sphere of it in water has no strong, clear peak between 0.5 and 5 eV, but rises to 117 μm² per μm³ by 5 eV. The sphere's plasmon needs ε₁ near −3.5 and a small ε₂."]}, "run_times": {"this_property": ["r²SCAN single point with independent-particle optics (4 atoms, 1,024 k-points, 57 bands, k·p interpolation between the k-points): 22 s on 4 vCPUs (AMD EPYC)."]}}